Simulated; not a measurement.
{"material": "amorphous Hf₀.₉Ga₀.₁O₁.₄₂N₀.₃₅ on GaP", "family": "amorphous insulators on silicon, germanium and other cubic channels", "design": {"channel": "GaP", "host": "Hf", "guest": "Ga", "share": 0.1, "nitrogen": 0.2}, "what": "one periodic stack of amorphous Hf₀.₉Ga₀.₁O₁.₄₂N₀.₃₅ and GaP(001), with two interfaces", "formula": "Ga52Hf39N18O69P40", "method": "A stack is periodic, with two abrupt interfaces on GaP(001), and has no native oxide, interlayer, hydrogen or fixed charge. Both of the channel's faces end in Ga. The insulator has just enough extra anions to take the electrons of the faces' cut bonds. The insulator was melted and quenched between the faces by the learned potential PET-MAD, with every mass set to 25 u, under restraints that keep the channel whole, its back bonds free of anions, the anions apart and the film unpolarised. Then r²SCAN relaxed it for up to about eight steps at one k-point, with the channel's inner planes held, and lined up the two sides by the potentials at their atoms. The insulator's edges are medians over 6 cells of the glass alone, which PET-MAD quenched and r²SCAN relaxed. They are from PBE0 with 1/ε∞ of exact exchange, in one snapshot of PET-MAD's zero-point and 300 K vibrations. The channel's edges are HSE06's at r²SCAN's lattice, with the valence edge raised as spin–orbit coupling raises r²SCAN's. The code is our DFT code, but for the channel's lattice and spin–orbit shift and the glass's ε∞, which are VASP's.", "check_against_measurements": {"summary": "This method failed its check, against internal photoemission from one group on 12 channels and photoemission from seven groups on silicon. Between channels, a change in the insulator's conduction edge over the channel's valence edge was 0.68 eV off (root mean square), where 0.5 was allowed and predicting no change gives 0.70. A change of insulator was 0.69 eV off for electrons, against 0.64, and 0.87 for holes, against 0.92. Without silica, both were about twice as far off as predicting no change. Against internal photoemission, the conduction edges of insulators other than silica lay 0.5 eV too low on silicon, on average, and 0.5 eV too high on germanium. Barriers for holes were 0.7 eV too high on average, and Al₂O₃'s and HfO₂'s on silicon 0.9 to 2.3 eV too high. Nine of the alloy channels weren't compared, SiGe among them. The channel's gap, which the barrier for electrons subtracts, is unchecked, as are the density, the permittivity and the bonds.", "properties": {}}, "caveats": ["The potential feels no long-range field, and it sets where the ions near the interface end up, and so the interface's dipole. Melting eight pairs again in r²SCAN moved their mean barriers by up to 0.7 eV, and the standard errors leave that out.", "A stack has a gap if r²SCAN gives it over 0.3 eV at its one k-point. The others are averaged in, and the mean is unsound if they are the majority.", "By our own rule, a cell is partly crystallised if its cations' strongest Bragg peak is over half a perfect crystal's. Glassy ones have 0.15 to 0.4 of it, and some lie between.", "The hybrid's gaps of these glasses can miss those of real films by about 2 eV either way. Silica's is 9.9 eV against a measured 8.9 (Afanas'ev and Stesmans, 2000)."], "this_stack": {"electron_barrier_ev": 0.655, "hole_barrier_ev": 1.858, "r2scan_gap_at_one_k_point_ev": 2.133}, "mean_of_all_stacks": {"electron_barrier_ev": 0.871, "hole_barrier_ev": 1.639, "percent_with_a_gap": 100.0}, "partly_crystallised": false, "strongest_bragg_peak_of_the_cations": 0.229, "mean_atom_of_the_channel_faces": {"bonds_to_insulator_anions": 2.062, "bonds_to_insulator_cations": 0.062, "bonds_along_the_face": 0.0, "share_with_under_four_bonds": 0.0}, "largest_force_left_ev_angstrom": 0.022, "quench_ps": 13.8, "structure_from_learned_potential": {"lattice_angstrom": [[10.9, 0.0, 0.0], [0.0, 10.9, 0.0], [0.0, 0.0, 29.908]], "sites_fractional": [["Ga", 0.9833, 0.9672, 0.454], ["Ga", 0.2758, 0.2774, 0.4534], ["Ga", 0.9742, 0.4752, 0.4613], ["Ga", 0.248, 0.7568, 0.4537], ["Ga", 0.4825, 0.9525, 0.4606], ["Ga", 0.7778, 0.2638, 0.4644], ["Ga", 0.5192, 0.5337, 0.4592], ["Ga", 0.7411, 0.7503, 0.4539], ["P", 0.124, 0.38, 0.4123], ["P", 0.381, 0.1183, 0.4171], ["P", 0.1207, 0.8702, 0.4061], ["P", 0.3717, 0.6234, 0.4101], ["P", 0.635, 0.378, 0.4173], ["P", 0.8743, 0.1219, 0.414], ["P", 0.623, 0.8756, 0.407], ["P", 0.8737, 0.6183, 0.4123], ["Ga", 0.9995, 0.2482, 0.3664], ["Ga", 0.2516, 0.0028, 0.3658], ["Ga", 0.9958, 0.7421, 0.3641], ["Ga", 0.2496, 0.5007, 0.3644], ["Ga", 0.5061, 0.2504, 0.3695], ["Ga", 0.7493, 0.0033, 0.3648], ["Ga", 0.4965, 0.7484, 0.3641], ["Ga", 0.7493, 0.4968, 0.3659], ["P", 0.125, 0.125, 0.3189], ["P", 0.375, 0.375, 0.3189], ["P", 0.125, 0.625, 0.3189], ["P", 0.375, 0.875, 0.3189], ["P", 0.625, 0.125, 0.3189], ["P", 0.875, 0.375, 0.3189], ["P", 0.625, 0.625, 0.3189], ["P", 0.875, 0.875, 0.3189], ["Ga", 0.0, 0.0, 0.2733], ["Ga", 0.25, 0.25, 0.2733], ["Ga", 0.0, 0.5, 0.2733], ["Ga", 0.25, 0.75, 0.2733], ["Ga", 0.5, 0.0, 0.2733], ["Ga", 0.75, 0.25, 0.2733], ["Ga", 0.5, 0.5, 0.2733], ["Ga", 0.75, 0.75, 0.2733], ["P", 0.125, 0.375, 0.2278], ["P", 0.375, 0.125, 0.2278], ["P", 0.125, 0.875, 0.2278], ["P", 0.375, 0.625, 0.2278], ["P", 0.625, 0.375, 0.2278], ["P", 0.875, 0.125, 0.2278], ["P", 0.625, 0.875, 0.2278], ["P", 0.875, 0.625, 0.2278], ["Ga", 0.0, 0.25, 0.1822], ["Ga", 0.25, 0.0, 0.1822], ["Ga", 0.0, 0.75, 0.1822], ["Ga", 0.25, 0.5, 0.1822], ["Ga", 0.5, 0.25, 0.1822], ["Ga", 0.75, 0.0, 0.1822], ["Ga", 0.5, 0.75, 0.1822], ["Ga", 0.75, 0.5, 0.1822], ["P", 0.125, 0.125, 0.1367], ["P", 0.375, 0.375, 0.1367], ["P", 0.125, 0.625, 0.1367], ["P", 0.375, 0.875, 0.1367], ["P", 0.625, 0.125, 0.1367], ["P", 0.875, 0.375, 0.1367], ["P", 0.625, 0.625, 0.1367], ["P", 0.875, 0.875, 0.1367], ["Ga", 0.9981, 0.9989, 0.0911], ["Ga", 0.2489, 0.2473, 0.089], ["Ga", 0.0018, 0.4951, 0.092], ["Ga", 0.2579, 0.7439, 0.0879], ["Ga", 0.4953, 0.9997, 0.0915], ["Ga", 0.7505, 0.2518, 0.0891], ["Ga", 0.4947, 0.5008, 0.0881], ["Ga", 0.7493, 0.7522, 0.0927], ["P", 0.1103, 0.3619, 0.043], ["P", 0.3622, 0.1072, 0.0441], ["P", 0.1206, 0.8694, 0.0453], ["P", 0.3715, 0.6168, 0.0335], ["P", 0.6206, 0.3735, 0.044], ["P", 0.8711, 0.1132, 0.0405], ["P", 0.612, 0.8631, 0.0483], ["P", 0.8713, 0.6204, 0.0507], ["Ga", 0.0076, 0.2085, 0.9912], ["Ga", 0.213, 0.9951, 0.9923], ["Ga", 0.0045, 0.7264, 0.0059], ["Ga", 0.2116, 0.4949, 0.9933], ["Ga", 0.4963, 0.2338, 0.0053], ["Ga", 0.7171, 0.998, 0.0039], ["Ga", 0.526, 0.7348, 0.9902], ["Ga", 0.7381, 0.5143, 0.0018], ["O", 0.3452, 0.7947, 0.5764], ["Hf", 0.3412, 0.1284, 0.5998], ["O", 0.0222, 0.1466, 0.7482], ["N", 0.0178, 0.8989, 0.7658], ["Hf", 0.7765, 0.737, 0.9271], ["N", 0.0408, 0.3566, 0.6891], ["O", 0.2475, 0.749, 0.6571], ["O", 0.0976, 0.0387, 0.4958], ["O", 0.2525, 0.2719, 0.6355], ["O", 0.5533, 0.2055, 0.7869], ["O", 0.7645, 0.3817, 0.7281], ["Hf", 0.9175, 0.6945, 0.6498], ["O", 0.2354, 0.8844, 0.8326], ["Hf", 0.8162, 0.5685, 0.7374], ["Hf", 0.3997, 0.0445, 0.7024], ["O", 0.2911, 0.7223, 0.8912], ["Hf", 0.9498, 0.5711, 0.839], ["Hf", 0.7524, 0.9893, 0.5339], ["O", 0.98, 0.7616, 0.8573], ["O", 0.4961, 0.9662, 0.754], ["O", 0.2569, 0.476, 0.6858], ["Ga", 0.2213, 0.4405, 0.8374], ["Hf", 0.6654, 0.5656, 0.619], ["Hf", 0.0449, 0.2114, 0.5349], ["O", 0.7424, 0.6635, 0.6734], ["O", 0.8415, 0.8758, 0.5761], ["Hf", 0.4593, 0.5913, 0.7522], ["N", 0.2233, 0.9853, 0.7239], ["Hf", 0.1301, 0.4176, 0.6287], ["O", 0.1487, 0.0855, 0.5806], ["O", 0.4492, 0.2864, 0.5684], ["O", 0.6811, 0.866, 0.7947], ["O", 0.7957, 0.8729, 0.7272], ["N", 0.6671, 0.6472, 0.9701], ["Hf", 0.5921, 0.0357, 0.9175], ["Hf", 0.0079, 0.2809, 0.7987], ["O", 0.9582, 0.3822, 0.8591], ["O", 0.3985, 0.387, 0.4735], ["N", 0.0113, 0.3357, 0.586], ["O", 0.2107, 0.2915, 0.5149], ["O", 0.9468, 0.2271, 0.9309], ["Hf", 0.2196, 0.9318, 0.532], ["O", 0.8441, 0.6644, 0.7943], ["N", 0.9098, 0.3403, 0.4982], ["N", 0.0579, 0.1398, 0.8381], ["O", 0.4236, 0.5754, 0.5239], ["Hf", 0.1164, 0.5006, 0.7311], ["O", 0.0044, 0.8591, 0.6695], ["O", 0.8622, 0.4225, 0.9762], ["O", 0.8303, 0.4694, 0.6406], ["Hf", 0.4348, 0.8077, 0.6416], ["O", 0.0528, 0.5911, 0.6204], ["O", 0.8391, 0.6408, 0.5827], ["Hf", 0.9752, 0.4158, 0.9271], ["Hf", 0.8558, 0.3148, 0.6724], ["O", 0.6992, 0.4288, 0.5659], ["Hf", 0.2727, 0.7002, 0.8229], ["N", 0.3642, 0.8486, 0.4873], ["O", 0.4019, 0.3144, 0.963], ["O", 0.6394, 0.0617, 0.5848], ["N", 0.0788, 0.8377, 0.5798], ["O", 0.7682, 0.146, 0.7127], ["O", 0.9737, 0.5729, 0.5157], ["Hf", 0.6332, 0.251, 0.5711], ["O", 0.8284, 0.998, 0.6487], ["N", 0.5596, 0.9248, 0.6729], ["O", 0.9501, 0.7901, 0.9513], ["Hf", 0.9503, 0.7566, 0.5351], ["O", 0.3263, 0.1179, 0.8039], ["O", 0.1871, 0.8938, 0.9381], ["O", 0.1408, 0.7584, 0.5056], ["Hf", 0.1461, 0.1951, 0.701], ["Hf", 0.9151, 0.003, 0.7108], ["Ga", 0.5774, 0.8079, 0.8375], ["Hf", 0.6595, 0.0738, 0.6517], ["O", 0.5994, 0.1123, 0.9799], ["N", 0.6197, 0.6615, 0.4859], ["O", 0.6979, 0.1525, 0.8899], ["O", 0.1602, 0.3939, 0.9409], ["O", 0.4683, 0.8496, 0.9467], ["N", 0.9815, 0.6289, 0.7086], ["Hf", 0.3474, 0.9002, 0.9011], ["Hf", 0.412, 0.3473, 0.6739], ["O", 0.6364, 0.6303, 0.7521], ["O", 0.3789, 0.0828, 0.9202], ["O", 0.9564, 0.4698, 0.7766], ["N", 0.3297, 0.2191, 0.7203], ["O", 0.4533, 0.7284, 0.8033], ["O", 0.2147, 0.6732, 0.7556], ["Hf", 0.9834, 0.9898, 0.6067], ["O", 0.5939, 0.914, 0.5123], ["O", 0.8952, 0.58, 0.9047], ["O", 0.8246, 0.2213, 0.8074], ["O", 0.1077, 0.6207, 0.9675], ["Hf", 0.0991, 0.7353, 0.9107], ["N", 0.8623, 0.8663, 0.487], ["Hf", 0.887, 0.459, 0.5601], ["O", 0.7223, 0.9216, 0.9453], ["Hf", 0.4988, 0.748, 0.5287], ["O", 0.5579, 0.7119, 0.5991], ["O", 0.0263, 0.1043, 0.6618], ["O", 0.9083, 0.0951, 0.5559], ["Hf", 0.6168, 0.8277, 0.7307], ["O", 0.1564, 0.1419, 0.9687], ["O", 0.3089, 0.3169, 0.8629], ["Hf", 0.1544, 0.021, 0.796], ["Hf", 0.3479, 0.4147, 0.537], ["O", 0.2482, 0.5096, 0.584], ["O", 0.8553, 0.973, 0.8548], ["O", 0.744, 0.2407, 0.626], ["Hf", 0.14, 0.8172, 0.7166], ["O", 0.3623, 0.0456, 0.5435], ["N", 0.1342, 0.5826, 0.8518], ["O", 0.3598, 0.5147, 0.8064], ["O", 0.342, 0.9792, 0.6393], ["Ga", 0.7086, 0.237, 0.7633], ["Hf", 0.2819, 0.2438, 0.9243], ["Hf", 0.3659, 0.2943, 0.7813], ["O", 0.537, 0.4622, 0.6442], ["N", 0.5039, 0.953, 0.8596], ["Ga", 0.4846, 0.0502, 0.808], ["O", 0.6964, 0.1798, 0.5127], ["Hf", 0.1976, 0.6967, 0.5963], ["Hf", 0.876, 0.1429, 0.8702], ["N", 0.4904, 0.1791, 0.653], ["Hf", 0.8698, 0.8488, 0.8066], ["O", 0.6867, 0.7292, 0.8716], ["O", 0.4697, 0.4111, 0.7364], ["O", 0.4615, 0.7172, 0.7022], ["N", 0.1793, 0.3598, 0.7793]]}, "structure_after_r2scan": {"lattice_angstrom": [[10.9, 0.0, 0.0], [0.0, 10.9, 0.0], [0.0, 0.0, 29.908]], "sites_fractional": [["Ga", 0.987, 0.9742, 0.4539], ["Ga", 0.2807, 0.2835, 0.4533], ["Ga", 0.977, 0.4813, 0.461], ["Ga", 0.2521, 0.7615, 0.4544], ["Ga", 0.4863, 0.96, 0.4606], ["Ga", 0.7811, 0.2698, 0.4646], ["Ga", 0.5232, 0.5404, 0.4599], ["Ga", 0.7456, 0.7563, 0.4543], ["P", 0.1265, 0.3834, 0.4123], ["P", 0.3834, 0.1224, 0.417], ["P", 0.123, 0.8726, 0.4065], ["P", 0.3739, 0.627, 0.4105], ["P", 0.6373, 0.3824, 0.4176], ["P", 0.8755, 0.1261, 0.4138], ["P", 0.625, 0.8792, 0.4071], ["P", 0.8752, 0.6219, 0.4119], ["Ga", 0.0017, 0.2508, 0.3665], ["Ga", 0.2534, 0.0046, 0.366], ["Ga", 0.9982, 0.7445, 0.3642], ["Ga", 0.2519, 0.5031, 0.3645], ["Ga", 0.5083, 0.2532, 0.3694], ["Ga", 0.7512, 0.0053, 0.3647], ["Ga", 0.4986, 0.7508, 0.3642], ["Ga", 0.7509, 0.4992, 0.3657], ["P", 0.125, 0.125, 0.3189], ["P", 0.375, 0.375, 0.3189], ["P", 0.125, 0.625, 0.3189], ["P", 0.375, 0.875, 0.3189], ["P", 0.625, 0.125, 0.3189], ["P", 0.875, 0.375, 0.3189], ["P", 0.625, 0.625, 0.3189], ["P", 0.875, 0.875, 0.3189], ["Ga", 0.0, 0.0, 0.2733], ["Ga", 0.25, 0.25, 0.2733], ["Ga", 0.0, 0.5, 0.2733], ["Ga", 0.25, 0.75, 0.2733], ["Ga", 0.5, 0.0, 0.2733], ["Ga", 0.75, 0.25, 0.2733], ["Ga", 0.5, 0.5, 0.2733], ["Ga", 0.75, 0.75, 0.2733], ["P", 0.125, 0.375, 0.2278], ["P", 0.375, 0.125, 0.2278], ["P", 0.125, 0.875, 0.2278], ["P", 0.375, 0.625, 0.2278], ["P", 0.625, 0.375, 0.2278], ["P", 0.875, 0.125, 0.2278], ["P", 0.625, 0.875, 0.2278], ["P", 0.875, 0.625, 0.2278], ["Ga", 0.0, 0.25, 0.1822], ["Ga", 0.25, 0.0, 0.1822], ["Ga", 0.0, 0.75, 0.1822], ["Ga", 0.25, 0.5, 0.1822], ["Ga", 0.5, 0.25, 0.1822], ["Ga", 0.75, 0.0, 0.1822], ["Ga", 0.5, 0.75, 0.1822], ["Ga", 0.75, 0.5, 0.1822], ["P", 0.125, 0.125, 0.1367], ["P", 0.375, 0.375, 0.1367], ["P", 0.125, 0.625, 0.1367], ["P", 0.375, 0.875, 0.1367], ["P", 0.625, 0.125, 0.1367], ["P", 0.875, 0.375, 0.1367], ["P", 0.625, 0.625, 0.1367], ["P", 0.875, 0.875, 0.1367], ["Ga", 0.998, 1.0, 0.0911], ["Ga", 0.2485, 0.2482, 0.0891], ["Ga", 0.0014, 0.4959, 0.0916], ["Ga", 0.2584, 0.7454, 0.088], ["Ga", 0.4953, 0.0003, 0.0914], ["Ga", 0.7513, 0.253, 0.0891], ["Ga", 0.4954, 0.5027, 0.0882], ["Ga", 0.7492, 0.753, 0.0926], ["P", 0.1135, 0.3664, 0.0423], ["P", 0.365, 0.1117, 0.0437], ["P", 0.1253, 0.8756, 0.0458], ["P", 0.376, 0.6222, 0.0334], ["P", 0.6254, 0.3802, 0.0439], ["P", 0.8756, 0.1189, 0.0403], ["P", 0.6156, 0.8682, 0.0477], ["P", 0.8748, 0.6256, 0.05], ["Ga", 0.0132, 0.2173, 0.9906], ["Ga", 0.2173, 0.0033, 0.9924], ["Ga", 0.0108, 0.7339, 0.0061], ["Ga", 0.2178, 0.5012, 0.9934], ["Ga", 0.4992, 0.2423, 0.0058], ["Ga", 0.7202, 0.007, 0.0041], ["Ga", 0.5316, 0.7432, 0.9891], ["Ga", 0.7412, 0.5234, 0.0007], ["O", 0.3514, 0.8042, 0.5762], ["Hf", 0.3448, 0.1383, 0.5997], ["O", 0.0315, 0.1616, 0.7481], ["N", 0.0216, 0.9144, 0.7655], ["Hf", 0.7863, 0.7516, 0.9277], ["N", 0.0463, 0.3722, 0.6883], ["O", 0.252, 0.7602, 0.657], ["O", 0.1026, 0.0473, 0.4948], ["O", 0.2562, 0.2838, 0.6353], ["O", 0.5618, 0.2177, 0.7859], ["O", 0.7743, 0.3948, 0.7272], ["Hf", 0.9219, 0.7104, 0.6489], ["O", 0.245, 0.8983, 0.8315], ["Hf", 0.8277, 0.582, 0.7374], ["Hf", 0.4055, 0.0556, 0.7027], ["O", 0.2966, 0.7355, 0.8903], ["Hf", 0.9603, 0.5847, 0.8388], ["Hf", 0.7577, 0.9981, 0.5343], ["O", 0.9931, 0.7755, 0.8568], ["O", 0.5041, 0.9789, 0.754], ["O", 0.2635, 0.4882, 0.6853], ["Ga", 0.2334, 0.4529, 0.8373], ["Hf", 0.6719, 0.5762, 0.6178], ["Hf", 0.0471, 0.2228, 0.5337], ["O", 0.7509, 0.6703, 0.6723], ["O", 0.8492, 0.8857, 0.5764], ["Hf", 0.4724, 0.6012, 0.7519], ["N", 0.2306, 0.9948, 0.7241], ["Hf", 0.1343, 0.4308, 0.6275], ["O", 0.1537, 0.0964, 0.5803], ["O", 0.4521, 0.2978, 0.568], ["O", 0.6929, 0.882, 0.7941], ["O", 0.8, 0.8846, 0.7231], ["N", 0.6729, 0.6574, 0.9683], ["Hf", 0.5978, 0.0487, 0.9176], ["Hf", 0.015, 0.2942, 0.7986], ["O", 0.9603, 0.3971, 0.8588], ["O", 0.4019, 0.3937, 0.4728], ["N", 0.0168, 0.346, 0.5852], ["O", 0.2134, 0.3019, 0.5143], ["O", 0.9517, 0.2365, 0.9305], ["Hf", 0.2243, 0.9425, 0.5313], ["O", 0.8563, 0.6791, 0.7938], ["N", 0.9139, 0.3468, 0.498], ["N", 0.0661, 0.1553, 0.8382], ["O", 0.4273, 0.5842, 0.5224], ["Hf", 0.1261, 0.5153, 0.7309], ["O", 0.0113, 0.8747, 0.6684], ["O", 0.8636, 0.433, 0.974], ["O", 0.8366, 0.4767, 0.6378], ["Hf", 0.4401, 0.8171, 0.6418], ["O", 0.0561, 0.6039, 0.6191], ["O", 0.8433, 0.6519, 0.5819], ["Hf", 0.9805, 0.4257, 0.9267], ["Hf", 0.862, 0.3248, 0.6709], ["O", 0.7031, 0.4372, 0.5649], ["Hf", 0.2826, 0.7145, 0.822], ["N", 0.3668, 0.8572, 0.487], ["O", 0.4049, 0.3257, 0.9643], ["O", 0.6457, 0.0703, 0.5845], ["N", 0.0854, 0.8502, 0.579], ["O", 0.7749, 0.1582, 0.7123], ["O", 0.9753, 0.5818, 0.5146], ["Hf", 0.6357, 0.2608, 0.5711], ["O", 0.8353, 0.0128, 0.6475], ["N", 0.5638, 0.9347, 0.6727], ["O", 0.9586, 0.8031, 0.952], ["Hf", 0.9557, 0.7647, 0.5347], ["O", 0.3354, 0.1301, 0.8033], ["O", 0.1953, 0.9046, 0.9386], ["O", 0.1469, 0.7635, 0.5068], ["Hf", 0.151, 0.2128, 0.7001], ["Hf", 0.9205, 0.017, 0.7102], ["Ga", 0.59, 0.8206, 0.8371], ["Hf", 0.6653, 0.0828, 0.6511], ["O", 0.6039, 0.1223, 0.9804], ["N", 0.6243, 0.6677, 0.4862], ["O", 0.7025, 0.1653, 0.8895], ["O", 0.1648, 0.4041, 0.9409], ["O", 0.4745, 0.8592, 0.946], ["N", 0.9902, 0.6435, 0.707], ["Hf", 0.3544, 0.9123, 0.901], ["Hf", 0.4184, 0.3587, 0.6728], ["O", 0.648, 0.6421, 0.7521], ["O", 0.3886, 0.0954, 0.9197], ["O", 0.9659, 0.4843, 0.7759], ["N", 0.3355, 0.2308, 0.7195], ["O", 0.4655, 0.74, 0.8031], ["O", 0.2181, 0.6874, 0.756], ["Hf", 0.9911, 0.0024, 0.6062], ["O", 0.5997, 0.9204, 0.512], ["O", 0.914, 0.5977, 0.9057], ["O", 0.8318, 0.2333, 0.8069], ["O", 0.1178, 0.6312, 0.9686], ["Hf", 0.1069, 0.7428, 0.9115], ["N", 0.8662, 0.8731, 0.4869], ["Hf", 0.8906, 0.4689, 0.5602], ["O", 0.7271, 0.9319, 0.9452], ["Hf", 0.503, 0.7567, 0.5288], ["O", 0.5637, 0.7233, 0.5986], ["O", 0.0304, 0.1203, 0.662], ["O", 0.9135, 0.1044, 0.5546], ["Hf", 0.6244, 0.8403, 0.7306], ["O", 0.1624, 0.1509, 0.9681], ["O", 0.3169, 0.3286, 0.8637], ["Hf", 0.1614, 0.0347, 0.7958], ["Hf", 0.3504, 0.4238, 0.5362], ["O", 0.2538, 0.5213, 0.5834], ["O", 0.864, 0.985, 0.8574], ["O", 0.7465, 0.2519, 0.6256], ["Hf", 0.1445, 0.8292, 0.7158], ["O", 0.3675, 0.0553, 0.5435], ["N", 0.1445, 0.5939, 0.8504], ["O", 0.3699, 0.5284, 0.8058], ["O", 0.3464, 0.99, 0.6395], ["Ga", 0.7169, 0.2512, 0.7624], ["Hf", 0.2879, 0.2539, 0.9248], ["Hf", 0.3745, 0.3052, 0.78], ["O", 0.5432, 0.4747, 0.6437], ["N", 0.5129, 0.9635, 0.8593], ["Ga", 0.4937, 0.0624, 0.8081], ["O", 0.7001, 0.1882, 0.513], ["Hf", 0.2033, 0.7085, 0.5955], ["Hf", 0.8817, 0.1556, 0.8703], ["N", 0.4957, 0.1901, 0.6519], ["Hf", 0.8794, 0.8614, 0.8088], ["O", 0.7075, 0.7463, 0.8697], ["O", 0.4794, 0.4215, 0.7355], ["O", 0.4693, 0.7265, 0.7021], ["N", 0.1876, 0.3736, 0.7789]]}, "definitions": "The barrier for holes is the channel's valence edge less the insulator's, and that for electrons is the insulator's conduction edge less the channel's. By our own rule, the glass's valence edge passes over one filled level for every 20 anions, which in oxides usually puts it 0.2 to 0.7 eV under the highest, and with nitrogen can put it further. Its conduction edge passes over up to as many empty levels that are spread over fewer than ten atoms.", "run_times": ["r²SCAN and HSE06 on the channel's crystal in our DFT code (8 atoms): 15 s on 16 vCPUs (AMD EPYC).", "melt, quench and vibrations of the glass with PET-MAD, 6 runs (108 atoms): 1,229 to 2,431 s each on 4 vCPUs (AMD EPYC, Intel Xeon).", "r²SCAN relaxation of the glass in our DFT code, 6 runs (108 atoms): 190 to 1,023 s each on 16 vCPUs (AMD EPYC, Intel Xeon).", "levels of the glass in our DFT code, once with HSE06 and twice with dielectric-dependent PBE0, 6 runs (108 atoms): 527 to 1,532 s each on 16 vCPUs (AMD EPYC, Intel Xeon).", "melt and quench of the insulator on the channel with PET-MAD, 10 runs (218 atoms): 523 to 1,389 s each on 16 vCPUs (AMD EPYC, Intel Xeon).", "r²SCAN relaxation of the stack in our DFT code, 10 runs (218 atoms): 159 to 808 s each on 16 vCPUs (Intel Xeon)."]}